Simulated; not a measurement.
{"series": "XPS lines: the O vacancy in a stack of amorphous Al₂O₃ on amorphous SiO₂, by its depth at interface 1, amorphous Al₂O₃ under amorphous SiO₂", "what_changes": "its depth. The atom with the hole differs too, as each member says", "about": "These values are gathered from the members' own records, and the series may have further members that aren't given here. A pair of members is compared in the methods that have both. The methods disagree on it if two put it in opposite orders, each by more than any stated margin, and it's otherwise too close to tell if one is within that margin. Signs are counted likewise. A percentage is null where the mean size is within the margin. Agreement between methods doesn't show that they're right.", "quantities": [{"quantity": "the change that the defect makes in an atom's Al 2p binding energy, in eV, with the defect in charge −2", "methods_and_checks": ["XPS binding energies by ΔSCF in VASP 6.6.1, with plane waves to 420 eV and PAW potentials, in the screened hybrid HSE06, the meta-GGA r²SCAN and the GGA PBEsol, each self-consistent. A binding energy is the total energy with one core electron taken from one atom, less the ground state's, with the atoms held. The valence electrons relax about the hole. The hole is spherical and has no spin, and the other core electrons are frozen, so there are no multiplets, spin–orbit splittings, satellites or widths. The structures were relaxed beforehand in our DFT code's HSE06. The runs have the one k-point (¼, ¼, ¼). The electron leaves the cell, and the hole's periodic images are removed by this study's own solution of Komsa and Pasquarello's model, with the layers' calculated optical permittivities. That leaves a lone hole at its nearest interface, with the thick layer on each side going on for ever, and with any layer of under 8.5 Å between them as it is. No layer has free carriers. The defect has the lowest form that a search found near its site, from starts that were built by rule or proposed by learned potentials. It's named as it was built, and its bonds show what it became. Only a few of the added and near atoms have a hole. Most near ones were picked for a bond to an added atom or for the largest change of their potential in our DFT code, so they aren't typical. Each charge has the spin that a search for lower electronic states found in our DFT code, and keeps it with the hole. Of the charges that stayed at the defect, those given are up to three that HSE06 has lowest as the Fermi level crosses the gap of amorphous Al₂O₃, with the one at its top, and the neutral one of a bare O vacancy. None under −4 was tried, and those over +4 only for some impurities and added protons. The defect's own images are removed by that model too, with static permittivities, and its cell is lined up with the clean stack at the far atoms. Each binding energy is calculated as a difference from the same line in a gas, and put on an absolute scale by the measured Al 2p at 79.33 eV in Al(C₅H₇O₂)₃ (as given in Schaaf, Lawrence Berkeley Laboratory preprint LBL-4176, 1975, on an old scale that is probably about 0.2 eV low). A shift uses no measured value. The valence edge of amorphous Al₂O₃ is its bulk's, at the layer's middle in the clean stack, in each functional's own bands, and a crystal's includes spin–orbit coupling. Its distance from this cell's last filled level is our DFT code's, with r²SCAN's for PBEsol. A measurement from the Fermi level is higher by that level's height over the edge. Against measurements, this study's HSE06 values (r²SCAN's at metals) were off on average by 0.32 eV (28.4%) in 55 shifts of atoms at interfaces or defects (with the right sign in 50 of the 51 of 0.3 eV or more), 0.33 eV (12.1%) in 16 shifts between layers (with the right sign in 16 of the 16 of 0.3 eV or more) and 0.42 eV (42% of a typical shift of 1 eV) in 38 lines counted from another element's or from a metal's Fermi level. Our marks are 25% with nine right signs in ten for each of the first two groups, and 0.5 eV for the third. By those, the first misses. Without GeO₂'s values, whose miss led us to change Ge's PAW file, the first group was 0.29 eV (26.6%) off, and the first misses. 49 more measured values have no calculated one. A measured peak's assignment to a bonding is itself often inferred, and some were measured on another shell, as Ga's and Ge's 3d. As a test of the frozen core, HSE06's shifts between gas molecules were set against all-electron ΔSCF in PySCF: Al 2p was, on average over 2 shifts, 0.15 eV (12%) off. Each value is one atom's, in one small model, and atoms of one bonding differ by a few tenths of an eV in a glass. The core is frozen but for the hole."], "members": [{"member": "a vacancy of O (built at O175), 5.2 Å into the amorphous Al₂O₃ from interface 1: Al30, 1.6 Å from the defect's centre, with bonds to three O and one Al", "HSE06": -2.51, "r²SCAN": -2.55}, {"member": "a vacancy of O (built at O175), 5.2 Å into the amorphous Al₂O₃ from interface 1: Al44, 2.7 Å from the defect's centre, with bonds to four O and one Al", "HSE06": -2.16, "r²SCAN": -2.16, "PBEsol": -2.0}, {"member": "a vacancy of O (built at O71), 4.4 Å into the amorphous Al₂O₃ from interface 1: Al34, 1.5 Å from the defect's centre, with bonds to three O and one Al", "note": "With the defect in charge −2, 4 bonds beyond the defect's own atoms have formed or broken, so the changes include a rearrangement of the stack."}]}, {"quantity": "the change that the defect makes in an atom's Al 2p binding energy, in eV, with the defect in charge 0", "methods_and_checks": ["XPS binding energies by ΔSCF in VASP 6.6.1, with plane waves to 420 eV and PAW potentials, in the screened hybrid HSE06, the meta-GGA r²SCAN and the GGA PBEsol, each self-consistent. A binding energy is the total energy with one core electron taken from one atom, less the ground state's, with the atoms held. The valence electrons relax about the hole. The hole is spherical and has no spin, and the other core electrons are frozen, so there are no multiplets, spin–orbit splittings, satellites or widths. The structures were relaxed beforehand in our DFT code's HSE06. The runs have the one k-point (¼, ¼, ¼). The electron leaves the cell, and the hole's periodic images are removed by this study's own solution of Komsa and Pasquarello's model, with the layers' calculated optical permittivities. That leaves a lone hole at its nearest interface, with the thick layer on each side going on for ever, and with any layer of under 8.5 Å between them as it is. No layer has free carriers. The defect has the lowest form that a search found near its site, from starts that were built by rule or proposed by learned potentials. It's named as it was built, and its bonds show what it became. Only a few of the added and near atoms have a hole. Most near ones were picked for a bond to an added atom or for the largest change of their potential in our DFT code, so they aren't typical. Each charge has the spin that a search for lower electronic states found in our DFT code, and keeps it with the hole. Of the charges that stayed at the defect, those given are up to three that HSE06 has lowest as the Fermi level crosses the gap of amorphous Al₂O₃, with the one at its top, and the neutral one of a bare O vacancy. None under −4 was tried, and those over +4 only for some impurities and added protons. The defect's own images are removed by that model too, with static permittivities, and its cell is lined up with the clean stack at the far atoms. Each binding energy is calculated as a difference from the same line in a gas, and put on an absolute scale by the measured Al 2p at 79.33 eV in Al(C₅H₇O₂)₃ (as given in Schaaf, Lawrence Berkeley Laboratory preprint LBL-4176, 1975, on an old scale that is probably about 0.2 eV low). A shift uses no measured value. The valence edge of amorphous Al₂O₃ is its bulk's, at the layer's middle in the clean stack, in each functional's own bands, and a crystal's includes spin–orbit coupling. Its distance from this cell's last filled level is our DFT code's, with r²SCAN's for PBEsol. A measurement from the Fermi level is higher by that level's height over the edge. Against measurements, this study's HSE06 values (r²SCAN's at metals) were off on average by 0.32 eV (28.4%) in 55 shifts of atoms at interfaces or defects (with the right sign in 50 of the 51 of 0.3 eV or more), 0.33 eV (12.1%) in 16 shifts between layers (with the right sign in 16 of the 16 of 0.3 eV or more) and 0.42 eV (42% of a typical shift of 1 eV) in 38 lines counted from another element's or from a metal's Fermi level. Our marks are 25% with nine right signs in ten for each of the first two groups, and 0.5 eV for the third. By those, the first misses. Without GeO₂'s values, whose miss led us to change Ge's PAW file, the first group was 0.29 eV (26.6%) off, and the first misses. 49 more measured values have no calculated one. A measured peak's assignment to a bonding is itself often inferred, and some were measured on another shell, as Ga's and Ge's 3d. As a test of the frozen core, HSE06's shifts between gas molecules were set against all-electron ΔSCF in PySCF: Al 2p was, on average over 2 shifts, 0.15 eV (12%) off. Each value is one atom's, in one small model, and atoms of one bonding differ by a few tenths of an eV in a glass. The core is frozen but for the hole."], "members": [{"member": "a vacancy of O (built at O175), 5.2 Å into the amorphous Al₂O₃ from interface 1: Al30, 2.3 Å from the defect's centre, with bonds to four O", "HSE06": -0.38, "r²SCAN": -0.44, "PBEsol": -0.4}, {"member": "a vacancy of O (built at O175), 5.2 Å into the amorphous Al₂O₃ from interface 1: Al44, 3.0 Å from the defect's centre, with bonds to four O", "HSE06": -0.21}, {"member": "a vacancy of O (built at O71), 4.4 Å into the amorphous Al₂O₃ from interface 1: Al34, 1.2 Å from the defect's centre, with bonds to three O and one Al", "note": "With the defect in charge 0, O189 lies 1.4 Å from its own site in the clean stack; 8 bonds beyond the defect's own atoms have formed or broken, so the changes include a rearrangement of the stack.", "HSE06": -0.45, "r²SCAN": -0.5, "PBEsol": -0.39}, {"member": "a vacancy of O (built at O179), 3.7 Å into the amorphous Al₂O₃ from interface 1: Al19, 1.5 Å from the defect's centre, with bonds to three O and two Al", "HSE06": -0.61, "r²SCAN": -0.66, "PBEsol": -0.55}, {"member": "a vacancy of O (built at O194), 2.6 Å into the amorphous Al₂O₃ from interface 1: Al13, 1.5 Å from the defect's centre, with bonds to three O and one Al", "HSE06": -0.97, "r²SCAN": -1.02, "PBEsol": -0.85}, {"member": "a vacancy of O (built at O118), 1.2 Å into the amorphous Al₂O₃ from interface 1: Al11, 1.6 Å from the defect's centre, with bonds to three O", "HSE06": -1.18, "r²SCAN": -1.22, "PBEsol": -1.05}, {"member": "a vacancy of O (built at O128), 0.6 Å into the amorphous Al₂O₃ from interface 1: Al38, 1.6 Å from the defect's centre, with bonds to three O and one Si", "HSE06": -0.29}, {"member": "a vacancy of O (built at O196), 0.5 Å into the amorphous SiO₂ from interface 1: Al39, 1.5 Å from the defect's centre, with bonds to four O and one Si", "HSE06": 0.06, "r²SCAN": 0.01, "PBEsol": 0.06}]}, {"quantity": "the change that the defect makes in an atom's Al 2p binding energy, in eV, with the defect in charge +2", "methods_and_checks": ["XPS binding energies by ΔSCF in VASP 6.6.1, with plane waves to 420 eV and PAW potentials, in the screened hybrid HSE06, the meta-GGA r²SCAN and the GGA PBEsol, each self-consistent. A binding energy is the total energy with one core electron taken from one atom, less the ground state's, with the atoms held. The valence electrons relax about the hole. The hole is spherical and has no spin, and the other core electrons are frozen, so there are no multiplets, spin–orbit splittings, satellites or widths. The structures were relaxed beforehand in our DFT code's HSE06. The runs have the one k-point (¼, ¼, ¼). The electron leaves the cell, and the hole's periodic images are removed by this study's own solution of Komsa and Pasquarello's model, with the layers' calculated optical permittivities. That leaves a lone hole at its nearest interface, with the thick layer on each side going on for ever, and with any layer of under 8.5 Å between them as it is. No layer has free carriers. The defect has the lowest form that a search found near its site, from starts that were built by rule or proposed by learned potentials. It's named as it was built, and its bonds show what it became. Only a few of the added and near atoms have a hole. Most near ones were picked for a bond to an added atom or for the largest change of their potential in our DFT code, so they aren't typical. Each charge has the spin that a search for lower electronic states found in our DFT code, and keeps it with the hole. Of the charges that stayed at the defect, those given are up to three that HSE06 has lowest as the Fermi level crosses the gap of amorphous Al₂O₃, with the one at its top, and the neutral one of a bare O vacancy. None under −4 was tried, and those over +4 only for some impurities and added protons. The defect's own images are removed by that model too, with static permittivities, and its cell is lined up with the clean stack at the far atoms. Each binding energy is calculated as a difference from the same line in a gas, and put on an absolute scale by the measured Al 2p at 79.33 eV in Al(C₅H₇O₂)₃ (as given in Schaaf, Lawrence Berkeley Laboratory preprint LBL-4176, 1975, on an old scale that is probably about 0.2 eV low). A shift uses no measured value. The valence edge of amorphous Al₂O₃ is its bulk's, at the layer's middle in the clean stack, in each functional's own bands, and a crystal's includes spin–orbit coupling. Its distance from this cell's last filled level is our DFT code's, with r²SCAN's for PBEsol. A measurement from the Fermi level is higher by that level's height over the edge. Against measurements, this study's HSE06 values (r²SCAN's at metals) were off on average by 0.32 eV (28.4%) in 55 shifts of atoms at interfaces or defects (with the right sign in 50 of the 51 of 0.3 eV or more), 0.33 eV (12.1%) in 16 shifts between layers (with the right sign in 16 of the 16 of 0.3 eV or more) and 0.42 eV (42% of a typical shift of 1 eV) in 38 lines counted from another element's or from a metal's Fermi level. Our marks are 25% with nine right signs in ten for each of the first two groups, and 0.5 eV for the third. By those, the first misses. Without GeO₂'s values, whose miss led us to change Ge's PAW file, the first group was 0.29 eV (26.6%) off, and the first misses. 49 more measured values have no calculated one. A measured peak's assignment to a bonding is itself often inferred, and some were measured on another shell, as Ga's and Ge's 3d. As a test of the frozen core, HSE06's shifts between gas molecules were set against all-electron ΔSCF in PySCF: Al 2p was, on average over 2 shifts, 0.15 eV (12%) off. Each value is one atom's, in one small model, and atoms of one bonding differ by a few tenths of an eV in a glass. The core is frozen but for the hole."], "members": [{"member": "a vacancy of O (built at O175), 5.2 Å into the amorphous Al₂O₃ from interface 1: Al30, 2.6 Å from the defect's centre, with bonds to four O", "note": "With the defect in charge +2, 18 bonds beyond the defect's own atoms have formed or broken, so the changes include a rearrangement of the stack. "}, {"member": "a vacancy of O (built at O175), 5.2 Å into the amorphous Al₂O₃ from interface 1: Al44, 3.0 Å from the defect's centre, with bonds to four O", "note": "With the defect in charge +2, 18 bonds beyond the defect's own atoms have formed or broken, so the changes include a rearrangement of the stack. "}, {"member": "a vacancy of O (built at O71), 4.4 Å into the amorphous Al₂O₃ from interface 1: Al34, 2.4 Å from the defect's centre, with bonds to four O", "note": "With the defect in charge +2, 5 bonds beyond the defect's own atoms have formed or broken, so the changes include a rearrangement of the stack. Going by the potential at this atom in our DFT code's HSE06, a cell of twice the area would add +0.11 eV to its line.", "r²SCAN": 2.22, "PBEsol": 2.09}, {"member": "a vacancy of O (built at O179), 3.7 Å into the amorphous Al₂O₃ from interface 1: Al19, 2.5 Å from the defect's centre, with bonds to five O", "note": "With the defect in charge +2, 14 bonds beyond the defect's own atoms have formed or broken, so the changes include a rearrangement of the stack."}, {"member": "a vacancy of O (built at O118), 1.2 Å into the amorphous Al₂O₃ from interface 1: Al11, 1.9 Å from the defect's centre, with bonds to four O", "note": "With the defect in charge +2, 4 bonds beyond the defect's own atoms have formed or broken, so the changes include a rearrangement of the stack. "}, {"member": "a vacancy of O (built at O128), 0.6 Å into the amorphous Al₂O₃ from interface 1: Al38, 2.6 Å from the defect's centre, with bonds to four O", "HSE06": 2.07, "r²SCAN": 2.04, "PBEsol": 1.96}, {"member": "a vacancy of O (built at O196), 0.5 Å into the amorphous SiO₂ from interface 1: Al39, 2.1 Å from the defect's centre, with bonds to four O"}]}, {"quantity": "the change that the defect makes in an atom's O 1s binding energy, in eV, with the defect in charge 0", "methods_and_checks": ["XPS binding energies by ΔSCF in VASP 6.6.1, with plane waves to 420 eV and PAW potentials, in the screened hybrid HSE06, the meta-GGA r²SCAN and the GGA PBEsol, each self-consistent. A binding energy is the total energy with one core electron taken from one atom, less the ground state's, with the atoms held. The valence electrons relax about the hole. The hole is spherical and has no spin, and the other core electrons are frozen, so there are no multiplets, spin–orbit splittings, satellites or widths. The structures were relaxed beforehand in our DFT code's HSE06. The runs have the one k-point (¼, ¼, ¼). The electron leaves the cell, and the hole's periodic images are removed by this study's own solution of Komsa and Pasquarello's model, with the layers' calculated optical permittivities. That leaves a lone hole at its nearest interface, with the thick layer on each side going on for ever, and with any layer of under 8.5 Å between them as it is. No layer has free carriers. The defect has the lowest form that a search found near its site, from starts that were built by rule or proposed by learned potentials. It's named as it was built, and its bonds show what it became. Only a few of the added and near atoms have a hole. Most near ones were picked for a bond to an added atom or for the largest change of their potential in our DFT code, so they aren't typical. Each charge has the spin that a search for lower electronic states found in our DFT code, and keeps it with the hole. Of the charges that stayed at the defect, those given are up to three that HSE06 has lowest as the Fermi level crosses the gap of amorphous Al₂O₃, with the one at its top, and the neutral one of a bare O vacancy. None under −4 was tried, and those over +4 only for some impurities and added protons. The defect's own images are removed by that model too, with static permittivities, and its cell is lined up with the clean stack at the far atoms. Each binding energy is calculated as a difference from the same line in a gas, and put on an absolute scale by the measured O 1s at 539.9 eV in H₂O (as given in Huang, J. Chem. Theory Comput., 20, 7990, 2024). A shift uses no measured value. The valence edge of amorphous Al₂O₃ is its bulk's, at the layer's middle in the clean stack, in each functional's own bands, and a crystal's includes spin–orbit coupling. Its distance from this cell's last filled level is our DFT code's, with r²SCAN's for PBEsol. A measurement from the Fermi level is higher by that level's height over the edge. Against measurements, this study's HSE06 values (r²SCAN's at metals) were off on average by 0.32 eV (28.4%) in 55 shifts of atoms at interfaces or defects (with the right sign in 50 of the 51 of 0.3 eV or more), 0.33 eV (12.1%) in 16 shifts between layers (with the right sign in 16 of the 16 of 0.3 eV or more) and 0.42 eV (42% of a typical shift of 1 eV) in 38 lines counted from another element's or from a metal's Fermi level. Our marks are 25% with nine right signs in ten for each of the first two groups, and 0.5 eV for the third. By those, the first misses. Without GeO₂'s values, whose miss led us to change Ge's PAW file, the first group was 0.29 eV (26.6%) off, and the first misses. 49 more measured values have no calculated one. A measured peak's assignment to a bonding is itself often inferred, and some were measured on another shell, as Ga's and Ge's 3d. Of the shifts in the first two groups, O's 12 were 0.50 eV (32.1%) off. As a test of the frozen core, HSE06's shifts between gas molecules were set against all-electron ΔSCF in PySCF: O 1s was, on average over 15 shifts, 0.02 eV (1%) off. Each value is one atom's, in one small model, and atoms of one bonding differ by a few tenths of an eV in a glass. The core is frozen but for the hole."], "members": [{"member": "a vacancy of O (built at O175), 5.2 Å into the amorphous Al₂O₃ from interface 1: O81, 2.5 Å from the defect's centre, with bonds to three Al", "HSE06": -0.31, "r²SCAN": -0.3}, {"member": "a vacancy of O (built at O175), 5.2 Å into the amorphous Al₂O₃ from interface 1: O96, 2.6 Å from the defect's centre, with bonds to three Al", "HSE06": 0.06, "r²SCAN": 0.05, "PBEsol": 0.04}, {"member": "a vacancy of O (built at O71), 4.4 Å into the amorphous Al₂O₃ from interface 1: O106, 2.2 Å from the defect's centre, with bonds to three Al", "note": "With the defect in charge 0, O189 lies 1.4 Å from its own site in the clean stack; 8 bonds beyond the defect's own atoms have formed or broken, so the changes include a rearrangement of the stack. Going by the potential at this atom in our DFT code's HSE06, a cell of twice the area would add +0.10 eV to its line.", "HSE06": -0.71, "r²SCAN": -0.71, "PBEsol": -0.66}, {"member": "a vacancy of O (built at O71), 4.4 Å into the amorphous Al₂O₃ from interface 1: O172, 3.5 Å from the defect's centre, with bonds to three Al", "note": "With the defect in charge 0, O189 lies 1.4 Å from its own site in the clean stack; 8 bonds beyond the defect's own atoms have formed or broken, so the changes include a rearrangement of the stack.", "HSE06": 0.06, "r²SCAN": 0.06, "PBEsol": 0.05}, {"member": "a vacancy of O (built at O71), 4.4 Å into the amorphous Al₂O₃ from interface 1: O189, 3.7 Å from the defect's centre, with bonds to three Al", "note": "With the defect in charge 0, O189 lies 1.4 Å from its own site in the clean stack; 8 bonds beyond the defect's own atoms have formed or broken, so the changes include a rearrangement of the stack.", "HSE06": 0.66, "r²SCAN": 0.62, "PBEsol": 0.66}, {"member": "a vacancy of O (built at O179), 3.7 Å into the amorphous Al₂O₃ from interface 1: O106, 4.5 Å from the defect's centre, with bonds to three Al", "HSE06": -0.02, "r²SCAN": -0.02, "PBEsol": -0.02}, {"member": "a vacancy of O (built at O179), 3.7 Å into the amorphous Al₂O₃ from interface 1: O125, 2.5 Å from the defect's centre, with bonds to three Al", "HSE06": -0.02, "r²SCAN": -0.02, "PBEsol": -0.02}, {"member": "a vacancy of O (built at O179), 3.7 Å into the amorphous Al₂O₃ from interface 1: O205, 2.4 Å from the defect's centre, with bonds to three Al", "HSE06": 0.14, "r²SCAN": 0.13, "PBEsol": 0.13}, {"member": "a vacancy of O (built at O194), 2.6 Å into the amorphous Al₂O₃ from interface 1: O110, 5.1 Å from the defect's centre, with bonds to one Al and one Si", "HSE06": -0.07, "r²SCAN": -0.07, "PBEsol": -0.07}, {"member": "a vacancy of O (built at O194), 2.6 Å into the amorphous Al₂O₃ from interface 1: O96, 2.2 Å from the defect's centre, with bonds to three Al", "HSE06": 0.02, "r²SCAN": 0.03, "PBEsol": 0.02}, {"member": "a vacancy of O (built at O118), 1.2 Å into the amorphous Al₂O₃ from interface 1: O121, 2.7 Å from the defect's centre, with bonds to one Al and one Si", "HSE06": -0.34, "PBEsol": -0.29}, {"member": "a vacancy of O (built at O118), 1.2 Å into the amorphous Al₂O₃ from interface 1: O77, 2.4 Å from the defect's centre, with bonds to two Al and one Si", "HSE06": 0.01, "r²SCAN": 0.0, "PBEsol": 0.01}, {"member": "a vacancy of O (built at O128), 0.6 Å into the amorphous Al₂O₃ from interface 1: O54, 5.3 Å from the defect's centre, with bonds to one Al and one Si", "HSE06": -0.01, "r²SCAN": 0.0, "PBEsol": 0.0}, {"member": "a vacancy of O (built at O196), 0.5 Å into the amorphous SiO₂ from interface 1: O118, 4.6 Å from the defect's centre, with bonds to four Al", "HSE06": 0.1, "r²SCAN": 0.1, "PBEsol": 0.1}, {"member": "a vacancy of O (built at O124), 1.7 Å into the amorphous SiO₂ from interface 1: O128, 4.7 Å from the defect's centre, with bonds to one Al and one Si", "HSE06": 0.04, "r²SCAN": 0.03, "PBEsol": 0.03}, {"member": "a vacancy of O (built at O107), 3.1 Å into the amorphous SiO₂ from interface 1: O203, 5.0 Å from the defect's centre, with bonds to two Si", "HSE06": -0.09, "r²SCAN": -0.09, "PBEsol": -0.08}, {"member": "a vacancy of O (built at O173), 4.8 Å into the amorphous SiO₂ from interface 1: O226, 4.8 Å from the defect's centre, with bonds to two Si", "HSE06": -0.06, "r²SCAN": -0.06, "PBEsol": -0.06}, {"member": "a vacancy of O (built at O211), 5.9 Å into the amorphous SiO₂ from interface 1: O216, 2.4 Å from the defect's centre, with bonds to two Si", "HSE06": -0.28, "r²SCAN": -0.27, "PBEsol": -0.25}]}, {"quantity": "the change that the defect makes in an atom's O 1s binding energy, in eV, with the defect in charge +2", "methods_and_checks": ["XPS binding energies by ΔSCF in VASP 6.6.1, with plane waves to 420 eV and PAW potentials, in the screened hybrid HSE06, the meta-GGA r²SCAN and the GGA PBEsol, each self-consistent. A binding energy is the total energy with one core electron taken from one atom, less the ground state's, with the atoms held. The valence electrons relax about the hole. The hole is spherical and has no spin, and the other core electrons are frozen, so there are no multiplets, spin–orbit splittings, satellites or widths. The structures were relaxed beforehand in our DFT code's HSE06. The runs have the one k-point (¼, ¼, ¼). The electron leaves the cell, and the hole's periodic images are removed by this study's own solution of Komsa and Pasquarello's model, with the layers' calculated optical permittivities. That leaves a lone hole at its nearest interface, with the thick layer on each side going on for ever, and with any layer of under 8.5 Å between them as it is. No layer has free carriers. The defect has the lowest form that a search found near its site, from starts that were built by rule or proposed by learned potentials. It's named as it was built, and its bonds show what it became. Only a few of the added and near atoms have a hole. Most near ones were picked for a bond to an added atom or for the largest change of their potential in our DFT code, so they aren't typical. Each charge has the spin that a search for lower electronic states found in our DFT code, and keeps it with the hole. Of the charges that stayed at the defect, those given are up to three that HSE06 has lowest as the Fermi level crosses the gap of amorphous Al₂O₃, with the one at its top, and the neutral one of a bare O vacancy. None under −4 was tried, and those over +4 only for some impurities and added protons. The defect's own images are removed by that model too, with static permittivities, and its cell is lined up with the clean stack at the far atoms. Each binding energy is calculated as a difference from the same line in a gas, and put on an absolute scale by the measured O 1s at 539.9 eV in H₂O (as given in Huang, J. Chem. Theory Comput., 20, 7990, 2024). A shift uses no measured value. The valence edge of amorphous Al₂O₃ is its bulk's, at the layer's middle in the clean stack, in each functional's own bands, and a crystal's includes spin–orbit coupling. Its distance from this cell's last filled level is our DFT code's, with r²SCAN's for PBEsol. A measurement from the Fermi level is higher by that level's height over the edge. Against measurements, this study's HSE06 values (r²SCAN's at metals) were off on average by 0.32 eV (28.4%) in 55 shifts of atoms at interfaces or defects (with the right sign in 50 of the 51 of 0.3 eV or more), 0.33 eV (12.1%) in 16 shifts between layers (with the right sign in 16 of the 16 of 0.3 eV or more) and 0.42 eV (42% of a typical shift of 1 eV) in 38 lines counted from another element's or from a metal's Fermi level. Our marks are 25% with nine right signs in ten for each of the first two groups, and 0.5 eV for the third. By those, the first misses. Without GeO₂'s values, whose miss led us to change Ge's PAW file, the first group was 0.29 eV (26.6%) off, and the first misses. 49 more measured values have no calculated one. A measured peak's assignment to a bonding is itself often inferred, and some were measured on another shell, as Ga's and Ge's 3d. Of the shifts in the first two groups, O's 12 were 0.50 eV (32.1%) off. As a test of the frozen core, HSE06's shifts between gas molecules were set against all-electron ΔSCF in PySCF: O 1s was, on average over 15 shifts, 0.02 eV (1%) off. Each value is one atom's, in one small model, and atoms of one bonding differ by a few tenths of an eV in a glass. The core is frozen but for the hole."], "members": [{"member": "a vacancy of O (built at O175), 5.2 Å into the amorphous Al₂O₃ from interface 1: O81, 2.6 Å from the defect's centre, with bonds to three Al", "note": "With the defect in charge +2, 18 bonds beyond the defect's own atoms have formed or broken, so the changes include a rearrangement of the stack. ", "HSE06": 0.5}, {"member": "a vacancy of O (built at O175), 5.2 Å into the amorphous Al₂O₃ from interface 1: O96, 1.8 Å from the defect's centre, with bonds to three Al", "note": "With the defect in charge +2, 18 bonds beyond the defect's own atoms have formed or broken, so the changes include a rearrangement of the stack. "}, {"member": "a vacancy of O (built at O71), 4.4 Å into the amorphous Al₂O₃ from interface 1: O106, 2.1 Å from the defect's centre, with bonds to four Al", "note": "With the defect in charge +2, 5 bonds beyond the defect's own atoms have formed or broken, so the changes include a rearrangement of the stack. Going by the potential at this atom in our DFT code's HSE06, a cell of twice the area would add +0.24 eV to its line.", "HSE06": 1.11, "PBEsol": 1.07}, {"member": "a vacancy of O (built at O71), 4.4 Å into the amorphous Al₂O₃ from interface 1: O172, 3.4 Å from the defect's centre, with bonds to three Al", "note": "With the defect in charge +2, 5 bonds beyond the defect's own atoms have formed or broken, so the changes include a rearrangement of the stack.", "HSE06": 1.15, "r²SCAN": 1.13, "PBEsol": 1.08}, {"member": "a vacancy of O (built at O71), 4.4 Å into the amorphous Al₂O₃ from interface 1: O189, 2.7 Å from the defect's centre, with bonds to three Al", "note": "With the defect in charge +2, 5 bonds beyond the defect's own atoms have formed or broken, so the changes include a rearrangement of the stack.", "HSE06": 3.04, "r²SCAN": 2.98, "PBEsol": 2.87}, {"member": "a vacancy of O (built at O179), 3.7 Å into the amorphous Al₂O₃ from interface 1: O106, 4.3 Å from the defect's centre, with bonds to four Al", "note": "With the defect in charge +2, 14 bonds beyond the defect's own atoms have formed or broken, so the changes include a rearrangement of the stack."}, {"member": "a vacancy of O (built at O179), 3.7 Å into the amorphous Al₂O₃ from interface 1: O125, 2.0 Å from the defect's centre, with bonds to three Al", "note": "With the defect in charge +2, 14 bonds beyond the defect's own atoms have formed or broken, so the changes include a rearrangement of the stack."}, {"member": "a vacancy of O (built at O179), 3.7 Å into the amorphous Al₂O₃ from interface 1: O205, 2.4 Å from the defect's centre, with bonds to three Al", "note": "With the defect in charge +2, 14 bonds beyond the defect's own atoms have formed or broken, so the changes include a rearrangement of the stack."}, {"member": "a vacancy of O (built at O194), 2.6 Å into the amorphous Al₂O₃ from interface 1: O110, 4.7 Å from the defect's centre, with bonds to two Al and one Si", "note": "Going by the potential at this atom in our DFT code's HSE06, a cell of twice the area would add -0.10 eV to its line."}, {"member": "a vacancy of O (built at O194), 2.6 Å into the amorphous Al₂O₃ from interface 1: O96, 2.3 Å from the defect's centre, with bonds to three Al", "note": "Going by the potential at this atom in our DFT code's HSE06, a cell of twice the area would add -0.14 eV to its line."}, {"member": "a vacancy of O (built at O118), 1.2 Å into the amorphous Al₂O₃ from interface 1: O121, 1.7 Å from the defect's centre, with bonds to two Al and one Si", "note": "With the defect in charge +2, 4 bonds beyond the defect's own atoms have formed or broken, so the changes include a rearrangement of the stack. Going by the potential at this atom in our DFT code's HSE06, a cell of twice the area would add +0.12 eV to its line."}, {"member": "a vacancy of O (built at O118), 1.2 Å into the amorphous Al₂O₃ from interface 1: O77, 2.7 Å from the defect's centre, with bonds to one Al and one Si", "note": "With the defect in charge +2, 4 bonds beyond the defect's own atoms have formed or broken, so the changes include a rearrangement of the stack. "}, {"member": "a vacancy of O (built at O128), 0.6 Å into the amorphous Al₂O₃ from interface 1: O54, 4.6 Å from the defect's centre, with bonds to two Si and one Al", "HSE06": 3.1, "r²SCAN": 3.04, "PBEsol": 2.9}, {"member": "a vacancy of O (built at O196), 0.5 Å into the amorphous SiO₂ from interface 1: O118, 4.3 Å from the defect's centre, with bonds to two Al and one Si"}, {"member": "a vacancy of O (built at O124), 1.7 Å into the amorphous SiO₂ from interface 1: O128, 4.6 Å from the defect's centre, with bonds to two Si and one Al", "note": "With the defect in charge +2, Si156 lies 1.3 Å from its own site in the clean stack; in a cell of twice the area, where it may have relaxed to another form, the potential at these atoms differs by up to 0.41 eV in our DFT code's HSE06. Going by the potential at this atom in our DFT code's HSE06, a cell of twice the area would add -0.39 eV to its line.", "HSE06": 3.84, "r²SCAN": 3.8, "PBEsol": 3.64}, {"member": "a vacancy of O (built at O107), 3.1 Å into the amorphous SiO₂ from interface 1: O203, 4.1 Å from the defect's centre, with bonds to three Si", "note": "With the defect in charge +2, Si140 lies 1.5 Å from its own site in the clean stack. Going by the potential at this atom in our DFT code's HSE06, a cell of twice the area would add +0.10 eV to its line.", "HSE06": 2.54, "r²SCAN": 2.51, "PBEsol": 2.4}, {"member": "a vacancy of O (built at O173), 4.8 Å into the amorphous SiO₂ from interface 1: O226, 4.3 Å from the defect's centre, with bonds to three Si", "note": "With the defect in charge +2, Si165 lies 1.5 Å from its own site in the clean stack.", "HSE06": 2.69, "r²SCAN": 2.65, "PBEsol": 2.54}, {"member": "a vacancy of O (built at O211), 5.9 Å into the amorphous SiO₂ from interface 1: O216, 2.4 Å from the defect's centre, with bonds to two Si", "HSE06": 3.35, "r²SCAN": 3.27}]}, {"quantity": "the change that the defect makes in an atom's O 1s binding energy, in eV, with the defect in charge −2", "methods_and_checks": ["XPS binding energies by ΔSCF in VASP 6.6.1, with plane waves to 420 eV and PAW potentials, in the screened hybrid HSE06, the meta-GGA r²SCAN and the GGA PBEsol, each self-consistent. A binding energy is the total energy with one core electron taken from one atom, less the ground state's, with the atoms held. The valence electrons relax about the hole. The hole is spherical and has no spin, and the other core electrons are frozen, so there are no multiplets, spin–orbit splittings, satellites or widths. The structures were relaxed beforehand in our DFT code's HSE06. The runs have the one k-point (¼, ¼, ¼). The electron leaves the cell, and the hole's periodic images are removed by this study's own solution of Komsa and Pasquarello's model, with the layers' calculated optical permittivities. That leaves a lone hole at its nearest interface, with the thick layer on each side going on for ever, and with any layer of under 8.5 Å between them as it is. No layer has free carriers. The defect has the lowest form that a search found near its site, from starts that were built by rule or proposed by learned potentials. It's named as it was built, and its bonds show what it became. Only a few of the added and near atoms have a hole. Most near ones were picked for a bond to an added atom or for the largest change of their potential in our DFT code, so they aren't typical. Each charge has the spin that a search for lower electronic states found in our DFT code, and keeps it with the hole. Of the charges that stayed at the defect, those given are up to three that HSE06 has lowest as the Fermi level crosses the gap of amorphous Al₂O₃, with the one at its top, and the neutral one of a bare O vacancy. None under −4 was tried, and those over +4 only for some impurities and added protons. The defect's own images are removed by that model too, with static permittivities, and its cell is lined up with the clean stack at the far atoms. Each binding energy is calculated as a difference from the same line in a gas, and put on an absolute scale by the measured O 1s at 539.9 eV in H₂O (as given in Huang, J. Chem. Theory Comput., 20, 7990, 2024). A shift uses no measured value. The valence edge of amorphous Al₂O₃ is its bulk's, at the layer's middle in the clean stack, in each functional's own bands, and a crystal's includes spin–orbit coupling. Its distance from this cell's last filled level is our DFT code's, with r²SCAN's for PBEsol. A measurement from the Fermi level is higher by that level's height over the edge. Against measurements, this study's HSE06 values (r²SCAN's at metals) were off on average by 0.32 eV (28.4%) in 55 shifts of atoms at interfaces or defects (with the right sign in 50 of the 51 of 0.3 eV or more), 0.33 eV (12.1%) in 16 shifts between layers (with the right sign in 16 of the 16 of 0.3 eV or more) and 0.42 eV (42% of a typical shift of 1 eV) in 38 lines counted from another element's or from a metal's Fermi level. Our marks are 25% with nine right signs in ten for each of the first two groups, and 0.5 eV for the third. By those, the first misses. Without GeO₂'s values, whose miss led us to change Ge's PAW file, the first group was 0.29 eV (26.6%) off, and the first misses. 49 more measured values have no calculated one. A measured peak's assignment to a bonding is itself often inferred, and some were measured on another shell, as Ga's and Ge's 3d. Of the shifts in the first two groups, O's 12 were 0.50 eV (32.1%) off. As a test of the frozen core, HSE06's shifts between gas molecules were set against all-electron ΔSCF in PySCF: O 1s was, on average over 15 shifts, 0.02 eV (1%) off. Each value is one atom's, in one small model, and atoms of one bonding differ by a few tenths of an eV in a glass. The core is frozen but for the hole."], "members": [{"member": "a vacancy of O (built at O175), 5.2 Å into the amorphous Al₂O₃ from interface 1: O81, 2.6 Å from the defect's centre, with bonds to three Al", "HSE06": -0.96, "r²SCAN": -0.96, "PBEsol": -0.9}, {"member": "a vacancy of O (built at O175), 5.2 Å into the amorphous Al₂O₃ from interface 1: O96, 2.4 Å from the defect's centre, with bonds to three Al", "HSE06": -0.84, "r²SCAN": -0.82, "PBEsol": -0.8}, {"member": "a vacancy of O (built at O71), 4.4 Å into the amorphous Al₂O₃ from interface 1: O106, 2.5 Å from the defect's centre, with bonds to three Al", "note": "With the defect in charge −2, 4 bonds beyond the defect's own atoms have formed or broken, so the changes include a rearrangement of the stack."}, {"member": "a vacancy of O (built at O71), 4.4 Å into the amorphous Al₂O₃ from interface 1: O172, 3.6 Å from the defect's centre, with bonds to two Al", "note": "With the defect in charge −2, 4 bonds beyond the defect's own atoms have formed or broken, so the changes include a rearrangement of the stack."}, {"member": "a vacancy of O (built at O71), 4.4 Å into the amorphous Al₂O₃ from interface 1: O189, 3.1 Å from the defect's centre, with bonds to three Al", "note": "With the defect in charge −2, 4 bonds beyond the defect's own atoms have formed or broken, so the changes include a rearrangement of the stack.", "HSE06": 0.02, "r²SCAN": -0.01, "PBEsol": 0.02}]}, {"quantity": "the change that the defect makes in an atom's O 1s binding energy, in eV, with the defect in charge +1", "methods_and_checks": ["XPS binding energies by ΔSCF in VASP 6.6.1, with plane waves to 420 eV and PAW potentials, in the screened hybrid HSE06, the meta-GGA r²SCAN and the GGA PBEsol, each self-consistent. A binding energy is the total energy with one core electron taken from one atom, less the ground state's, with the atoms held. The valence electrons relax about the hole. The hole is spherical and has no spin, and the other core electrons are frozen, so there are no multiplets, spin–orbit splittings, satellites or widths. The structures were relaxed beforehand in our DFT code's HSE06. The runs have the one k-point (¼, ¼, ¼). The electron leaves the cell, and the hole's periodic images are removed by this study's own solution of Komsa and Pasquarello's model, with the layers' calculated optical permittivities. That leaves a lone hole at its nearest interface, with the thick layer on each side going on for ever, and with any layer of under 8.5 Å between them as it is. No layer has free carriers. The defect has the lowest form that a search found near its site, from starts that were built by rule or proposed by learned potentials. It's named as it was built, and its bonds show what it became. Only a few of the added and near atoms have a hole. Most near ones were picked for a bond to an added atom or for the largest change of their potential in our DFT code, so they aren't typical. Each charge has the spin that a search for lower electronic states found in our DFT code, and keeps it with the hole. Of the charges that stayed at the defect, those given are up to three that HSE06 has lowest as the Fermi level crosses the gap of amorphous Al₂O₃, with the one at its top, and the neutral one of a bare O vacancy. None under −4 was tried, and those over +4 only for some impurities and added protons. The defect's own images are removed by that model too, with static permittivities, and its cell is lined up with the clean stack at the far atoms. Each binding energy is calculated as a difference from the same line in a gas, and put on an absolute scale by the measured O 1s at 539.9 eV in H₂O (as given in Huang, J. Chem. Theory Comput., 20, 7990, 2024). A shift uses no measured value. The valence edge of amorphous Al₂O₃ is its bulk's, at the layer's middle in the clean stack, in each functional's own bands, and a crystal's includes spin–orbit coupling. Its distance from this cell's last filled level is our DFT code's, with r²SCAN's for PBEsol. A measurement from the Fermi level is higher by that level's height over the edge. Against measurements, this study's HSE06 values (r²SCAN's at metals) were off on average by 0.32 eV (28.4%) in 55 shifts of atoms at interfaces or defects (with the right sign in 50 of the 51 of 0.3 eV or more), 0.33 eV (12.1%) in 16 shifts between layers (with the right sign in 16 of the 16 of 0.3 eV or more) and 0.42 eV (42% of a typical shift of 1 eV) in 38 lines counted from another element's or from a metal's Fermi level. Our marks are 25% with nine right signs in ten for each of the first two groups, and 0.5 eV for the third. By those, the first misses. Without GeO₂'s values, whose miss led us to change Ge's PAW file, the first group was 0.29 eV (26.6%) off, and the first misses. 49 more measured values have no calculated one. A measured peak's assignment to a bonding is itself often inferred, and some were measured on another shell, as Ga's and Ge's 3d. Of the shifts in the first two groups, O's 12 were 0.50 eV (32.1%) off. As a test of the frozen core, HSE06's shifts between gas molecules were set against all-electron ΔSCF in PySCF: O 1s was, on average over 15 shifts, 0.02 eV (1%) off. Each value is one atom's, in one small model, and atoms of one bonding differ by a few tenths of an eV in a glass. The core is frozen but for the hole."], "members": [{"member": "a vacancy of O (built at O194), 2.6 Å into the amorphous Al₂O₃ from interface 1: O110, 4.7 Å from the defect's centre, with bonds to two Al and one Si", "r²SCAN": 2.26, "PBEsol": 2.16}, {"member": "a vacancy of O (built at O194), 2.6 Å into the amorphous Al₂O₃ from interface 1: O96, 2.3 Å from the defect's centre, with bonds to three Al", "note": "Going by the potential at this atom in our DFT code's HSE06, a cell of twice the area would add -0.14 eV to its line.", "HSE06": 0.74, "r²SCAN": 0.74, "PBEsol": 0.7}, {"member": "a vacancy of O (built at O211), 5.9 Å into the amorphous SiO₂ from interface 1: O216, 2.3 Å from the defect's centre, with bonds to two Si", "HSE06": 0.72, "r²SCAN": 0.73, "PBEsol": 0.7}]}, {"quantity": "the change that the defect makes in an atom's Si 2p binding energy, in eV, with the defect in charge +2", "methods_and_checks": ["XPS binding energies by ΔSCF in VASP 6.6.1, with plane waves to 420 eV and PAW potentials, in the screened hybrid HSE06, the meta-GGA r²SCAN and the GGA PBEsol, each self-consistent. A binding energy is the total energy with one core electron taken from one atom, less the ground state's, with the atoms held. The valence electrons relax about the hole. The hole is spherical and has no spin, and the other core electrons are frozen, so there are no multiplets, spin–orbit splittings, satellites or widths. The structures were relaxed beforehand in our DFT code's HSE06. The runs have the one k-point (¼, ¼, ¼). The electron leaves the cell, and the hole's periodic images are removed by this study's own solution of Komsa and Pasquarello's model, with the layers' calculated optical permittivities. That leaves a lone hole at its nearest interface, with the thick layer on each side going on for ever, and with any layer of under 8.5 Å between them as it is. No layer has free carriers. The defect has the lowest form that a search found near its site, from starts that were built by rule or proposed by learned potentials. It's named as it was built, and its bonds show what it became. Only a few of the added and near atoms have a hole. Most near ones were picked for a bond to an added atom or for the largest change of their potential in our DFT code, so they aren't typical. Each charge has the spin that a search for lower electronic states found in our DFT code, and keeps it with the hole. Of the charges that stayed at the defect, those given are up to three that HSE06 has lowest as the Fermi level crosses the gap of amorphous Al₂O₃, with the one at its top, and the neutral one of a bare O vacancy. None under −4 was tried, and those over +4 only for some impurities and added protons. The defect's own images are removed by that model too, with static permittivities, and its cell is lined up with the clean stack at the far atoms. Each binding energy is calculated as a difference from the same line in a gas, and put on an absolute scale by the measured Si 2p at 107.3 eV in SiH₄ (as given in Ozaki, arXiv:1607.05544, 2016). A shift uses no measured value. The valence edge of amorphous Al₂O₃ is its bulk's, at the layer's middle in the clean stack, in each functional's own bands, and a crystal's includes spin–orbit coupling. Its distance from this cell's last filled level is our DFT code's, with r²SCAN's for PBEsol. A measurement from the Fermi level is higher by that level's height over the edge. Against measurements, this study's HSE06 values (r²SCAN's at metals) were off on average by 0.32 eV (28.4%) in 55 shifts of atoms at interfaces or defects (with the right sign in 50 of the 51 of 0.3 eV or more), 0.33 eV (12.1%) in 16 shifts between layers (with the right sign in 16 of the 16 of 0.3 eV or more) and 0.42 eV (42% of a typical shift of 1 eV) in 38 lines counted from another element's or from a metal's Fermi level. Our marks are 25% with nine right signs in ten for each of the first two groups, and 0.5 eV for the third. By those, the first misses. Without GeO₂'s values, whose miss led us to change Ge's PAW file, the first group was 0.29 eV (26.6%) off, and the first misses. 49 more measured values have no calculated one. A measured peak's assignment to a bonding is itself often inferred, and some were measured on another shell, as Ga's and Ge's 3d. Of the shifts in the first two groups, Si's 36 were 0.20 eV (10.8%) off. As a test of the frozen core, HSE06's shifts between gas molecules were set against all-electron ΔSCF in PySCF: Si 2p was, on average over 5 shifts, 0.26 eV (12%) too large. Each value is one atom's, in one small model, and atoms of one bonding differ by a few tenths of an eV in a glass. The core is frozen but for the hole."], "members": [{"member": "a vacancy of O (built at O118), 1.2 Å into the amorphous Al₂O₃ from interface 1: Si150, 3.3 Å from the defect's centre, with bonds to four O", "note": "With the defect in charge +2, 4 bonds beyond the defect's own atoms have formed or broken, so the changes include a rearrangement of the stack. "}, {"member": "a vacancy of O (built at O128), 0.6 Å into the amorphous Al₂O₃ from interface 1: Si132, 2.8 Å from the defect's centre, with bonds to four O", "HSE06": 2.2, "r²SCAN": 2.16, "PBEsol": 2.07}, {"member": "a vacancy of O (built at O196), 0.5 Å into the amorphous SiO₂ from interface 1: Si149, 2.6 Å from the defect's centre, with bonds to four O"}, {"member": "a vacancy of O (built at O124), 1.7 Å into the amorphous SiO₂ from interface 1: Si156, 2.9 Å from the defect's centre, with bonds to four O", "note": "With the defect in charge +2, Si156 lies 1.3 Å from its own site in the clean stack; in a cell of twice the area, where it may have relaxed to another form, the potential at these atoms differs by up to 0.41 eV in our DFT code's HSE06. Going by the potential at this atom in our DFT code's HSE06, a cell of twice the area would add -0.41 eV to its line.", "HSE06": 1.94, "r²SCAN": 1.91, "PBEsol": 1.81}, {"member": "a vacancy of O (built at O124), 1.7 Å into the amorphous SiO₂ from interface 1: Si162, 2.8 Å from the defect's centre, with bonds to four O", "note": "With the defect in charge +2, Si156 lies 1.3 Å from its own site in the clean stack; in a cell of twice the area, where it may have relaxed to another form, the potential at these atoms differs by up to 0.41 eV in our DFT code's HSE06. Going by the potential at this atom in our DFT code's HSE06, a cell of twice the area would add -0.27 eV to its line.", "HSE06": 1.52, "r²SCAN": 1.49}, {"member": "a vacancy of O (built at O107), 3.1 Å into the amorphous SiO₂ from interface 1: Si140, 3.1 Å from the defect's centre, with bonds to four O", "note": "With the defect in charge +2, Si140 lies 1.5 Å from its own site in the clean stack. Going by the potential at this atom in our DFT code's HSE06, a cell of twice the area would add +0.25 eV to its line.", "HSE06": 1.12, "r²SCAN": 1.11, "PBEsol": 1.07}, {"member": "a vacancy of O (built at O107), 3.1 Å into the amorphous SiO₂ from interface 1: Si161, 2.3 Å from the defect's centre, with bonds to four O", "note": "With the defect in charge +2, Si140 lies 1.5 Å from its own site in the clean stack. Going by the potential at this atom in our DFT code's HSE06, a cell of twice the area would add +0.14 eV to its line."}, {"member": "a vacancy of O (built at O173), 4.8 Å into the amorphous SiO₂ from interface 1: Si140, 2.6 Å from the defect's centre, with bonds to four O", "note": "With the defect in charge +2, Si165 lies 1.5 Å from its own site in the clean stack.", "PBEsol": 1.69}, {"member": "a vacancy of O (built at O173), 4.8 Å into the amorphous SiO₂ from interface 1: Si165, 3.1 Å from the defect's centre, with bonds to four O", "note": "With the defect in charge +2, Si165 lies 1.5 Å from its own site in the clean stack.", "HSE06": 1.05, "PBEsol": 1.0}]}, {"quantity": "the change that the defect makes in an atom's Si 2p binding energy, in eV, with the defect in charge 0", "methods_and_checks": ["XPS binding energies by ΔSCF in VASP 6.6.1, with plane waves to 420 eV and PAW potentials, in the screened hybrid HSE06, the meta-GGA r²SCAN and the GGA PBEsol, each self-consistent. A binding energy is the total energy with one core electron taken from one atom, less the ground state's, with the atoms held. The valence electrons relax about the hole. The hole is spherical and has no spin, and the other core electrons are frozen, so there are no multiplets, spin–orbit splittings, satellites or widths. The structures were relaxed beforehand in our DFT code's HSE06. The runs have the one k-point (¼, ¼, ¼). The electron leaves the cell, and the hole's periodic images are removed by this study's own solution of Komsa and Pasquarello's model, with the layers' calculated optical permittivities. That leaves a lone hole at its nearest interface, with the thick layer on each side going on for ever, and with any layer of under 8.5 Å between them as it is. No layer has free carriers. The defect has the lowest form that a search found near its site, from starts that were built by rule or proposed by learned potentials. It's named as it was built, and its bonds show what it became. Only a few of the added and near atoms have a hole. Most near ones were picked for a bond to an added atom or for the largest change of their potential in our DFT code, so they aren't typical. Each charge has the spin that a search for lower electronic states found in our DFT code, and keeps it with the hole. Of the charges that stayed at the defect, those given are up to three that HSE06 has lowest as the Fermi level crosses the gap of amorphous Al₂O₃, with the one at its top, and the neutral one of a bare O vacancy. None under −4 was tried, and those over +4 only for some impurities and added protons. The defect's own images are removed by that model too, with static permittivities, and its cell is lined up with the clean stack at the far atoms. Each binding energy is calculated as a difference from the same line in a gas, and put on an absolute scale by the measured Si 2p at 107.3 eV in SiH₄ (as given in Ozaki, arXiv:1607.05544, 2016). A shift uses no measured value. The valence edge of amorphous Al₂O₃ is its bulk's, at the layer's middle in the clean stack, in each functional's own bands, and a crystal's includes spin–orbit coupling. Its distance from this cell's last filled level is our DFT code's, with r²SCAN's for PBEsol. A measurement from the Fermi level is higher by that level's height over the edge. Against measurements, this study's HSE06 values (r²SCAN's at metals) were off on average by 0.32 eV (28.4%) in 55 shifts of atoms at interfaces or defects (with the right sign in 50 of the 51 of 0.3 eV or more), 0.33 eV (12.1%) in 16 shifts between layers (with the right sign in 16 of the 16 of 0.3 eV or more) and 0.42 eV (42% of a typical shift of 1 eV) in 38 lines counted from another element's or from a metal's Fermi level. Our marks are 25% with nine right signs in ten for each of the first two groups, and 0.5 eV for the third. By those, the first misses. Without GeO₂'s values, whose miss led us to change Ge's PAW file, the first group was 0.29 eV (26.6%) off, and the first misses. 49 more measured values have no calculated one. A measured peak's assignment to a bonding is itself often inferred, and some were measured on another shell, as Ga's and Ge's 3d. Of the shifts in the first two groups, Si's 36 were 0.20 eV (10.8%) off. As a test of the frozen core, HSE06's shifts between gas molecules were set against all-electron ΔSCF in PySCF: Si 2p was, on average over 5 shifts, 0.26 eV (12%) too large. Each value is one atom's, in one small model, and atoms of one bonding differ by a few tenths of an eV in a glass. The core is frozen but for the hole."], "members": [{"member": "a vacancy of O (built at O118), 1.2 Å into the amorphous Al₂O₃ from interface 1: Si150, 3.5 Å from the defect's centre, with bonds to four O", "HSE06": -0.18, "r²SCAN": -0.17, "PBEsol": -0.15}, {"member": "a vacancy of O (built at O128), 0.6 Å into the amorphous Al₂O₃ from interface 1: Si132, 1.5 Å from the defect's centre, with bonds to three O and one Al", "HSE06": -0.91, "r²SCAN": -0.96, "PBEsol": -0.81}, {"member": "a vacancy of O (built at O196), 0.5 Å into the amorphous SiO₂ from interface 1: Si149, 1.3 Å from the defect's centre, with bonds to three O and one Al", "HSE06": -0.64, "r²SCAN": -0.7, "PBEsol": -0.57}, {"member": "a vacancy of O (built at O124), 1.7 Å into the amorphous SiO₂ from interface 1: Si156, 1.5 Å from the defect's centre, with bonds to three O and one Si", "HSE06": -0.65, "r²SCAN": -0.7, "PBEsol": -0.61}, {"member": "a vacancy of O (built at O124), 1.7 Å into the amorphous SiO₂ from interface 1: Si162, 1.4 Å from the defect's centre, with bonds to three O and one Si", "HSE06": -0.62, "r²SCAN": -0.67, "PBEsol": -0.58}, {"member": "a vacancy of O (built at O107), 3.1 Å into the amorphous SiO₂ from interface 1: Si140, 1.3 Å from the defect's centre, with bonds to three O and one Si", "HSE06": -0.57, "r²SCAN": -0.62, "PBEsol": -0.53}, {"member": "a vacancy of O (built at O107), 3.1 Å into the amorphous SiO₂ from interface 1: Si161, 1.4 Å from the defect's centre, with bonds to three O and one Si", "HSE06": -0.64, "r²SCAN": -0.69, "PBEsol": -0.6}, {"member": "a vacancy of O (built at O173), 4.8 Å into the amorphous SiO₂ from interface 1: Si140, 1.4 Å from the defect's centre, with bonds to three O and one Si", "HSE06": -0.61, "r²SCAN": -0.66, "PBEsol": -0.56}, {"member": "a vacancy of O (built at O173), 4.8 Å into the amorphous SiO₂ from interface 1: Si165, 1.2 Å from the defect's centre, with bonds to three O and one Si", "HSE06": -0.55, "r²SCAN": -0.6, "PBEsol": -0.51}, {"member": "a vacancy of O (built at O211), 5.9 Å into the amorphous SiO₂ from interface 1: Si146, 1.5 Å from the defect's centre, with bonds to three O", "HSE06": -0.83, "r²SCAN": -0.89, "PBEsol": -0.78}, {"member": "a vacancy of O (built at O211), 5.9 Å into the amorphous SiO₂ from interface 1: Si158, 1.4 Å from the defect's centre, with bonds to three O", "HSE06": -0.91, "r²SCAN": -0.97, "PBEsol": -0.85}], "agreement": {"margin": 0.1, "all methods": {"on_each_member's_sign": {"agree": 11, "disagree": 0}, "on_each_pair's_order": {"agree": 31, "disagree": 0, "too_close_to_tell": 24}}, "r²SCAN against HSE06": {"on_each_member's_sign": {"agree": 11, "disagree": 0}, "on_each_pair's_order": {"agree": 31, "disagree": 0, "too_close_to_tell": 24}, "mean_difference": -0.0473, "mean_absolute_difference_as_percent_of_the_mean_size": 7.6, "mean_absolute_difference_in_changes_between_members_as_percent_of_their_mean_size": 7.0}, "PBEsol against HSE06": {"on_each_member's_sign": {"agree": 11, "disagree": 0}, "on_each_pair's_order": {"agree": 31, "disagree": 0, "too_close_to_tell": 24}, "mean_difference": 0.0509, "mean_absolute_difference_as_percent_of_the_mean_size": 7.9, "mean_absolute_difference_in_changes_between_members_as_percent_of_their_mean_size": 9.4}}}]}